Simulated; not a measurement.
{"what": "The least recoil energy that knocks N off a surface, as in sputtering and in the ion step of plasma atomic layer etching", "surface": "bare NbN(100)", "kick": "It's given to the N atom, along the outward normal.", "series": "Other records change the material, its ending, the modifier, its coverage, the kicked atoms or the angle.", "method": "Born–Oppenheimer molecular dynamics in plane-wave PAW DFT, with r²SCAN in VASP, a cutoff of 400 eV and no dipole correction. It has a shifted 2×2 mesh, Gaussian smearing of 0.2 eV, whose free energy it follows, and the PAW files N and Nb_pv.", "search": "The kicked atoms are given one common velocity, and the rest start still, at 0 K. Velocity Verlet moves them on VASP's forces, with no thermostat and a time step that keeps each move under about 0.1 Å. As bonds stretch, the electrons are solved again from spin-polarised starts, and a lower state is taken. A trial near the threshold then goes back to about where that state became the lower. The energy that it still gains is added to the outward motion of the kicked atoms and their ligands. A trial ends once the leading atom has turned back, or has come clear, with whatever it carries, by 2.5 Å more than the covalent radii's sum and at least 4 Å, or by 0.8 Å less once it's over the whole slab and pulled by under 0.2 eV/Å. One that does neither in 1.6 ps or 700 steps, or that nears the slab's next image, counts as not leaving. One that is clear counts as leaving if it has energy to spare. That is its kinetic energy along the normal, less the binding that remains and the numerical drift of the total energy, of which a hot molecule, or one with atoms that weren't kicked, is charged only its rise's share. The binding comes from the slab and the fragment calculated apart, each neutral and as it stands. Kicks are tried until one that takes it off and one that doesn't lie within 6%. That assumes that a stronger kick never does less, which can fail where the atom runs into others or can take them with it. Where that seemed likely, a weaker kick was tried too.", "limits": "This is one site and one direction, and counts only the first flight. What leaves is taken to be neutral, and the electrons stay in their lowest state that was found. Their total spin is free to change, which a real flight may be too quick for, and would then cost more. There are no vibrations, which would spread the threshold, and no spin–orbit coupling, which would lower it for a heavy open-shell atom. It isn't the ion energy at which sputtering begins, since an ion passes on only part of its energy, and that has to be turned outwards.", "check_against_measurements": "Three thresholds in r²SCAN were checked against electron-beam damage. A threshold's largest part is the energy to free an atom, which was checked by 24 elements' cohesive energies, without zero-point or spin–orbit terms. In r²SCAN those are a mean of 0.36 eV (6%) off, and the differences between elements 0.51 eV (25%), of which 94% have the right sign. The three thresholds meet the marks that were set beforehand, and those differences miss theirs, of 20%. Neither check has a surface of this sort, so it's unchecked.", "slab": "Nb₃₂N₃₂, over 78 Å². The slab was cut from the bulk crystal, with 4 atomic layers. The lowest 2 are held at the bulk's places. Its lattice is r²SCAN+rVV10's, from our DFT code. Its free atoms were relaxed in r²SCAN in VASP, to a largest force of 0.03 eV/Å.", "threshold_in_r²SCAN": {"eV": 7.72, "between_eV": [7.517, 7.93], "found": "as the middle of those two kicks, to within 2.7%", "the_N_leaves_just_above_it_as": "N", "ratio_to_the_frozen_removal_energy": 1.08}, "the_kicked_atoms": {"about": "In r²SCAN, before the kick. Bonds are judged by distance, up to 1.25 times the covalent radii's sum, but none is counted between a compound's cations, and only one for an H on a non-metal. Bader's charges scatter by about 0.1 e between like atoms.", "kicked_mass_Da": 14.0, "depth_of_the_N_under_the_highest_atom_Å": 0.0, "bonds_to_the_rest_Å": {"N–Nb": [2.23, 2.23, 2.23, 2.23, 2.31]}, "Bader_charges_e": {"the_kicked_N": -1.65, "mean_of_the_atoms_that_hold_it": {"Nb": 1.69}}}, "frozen_removal_energy": {"about": "The energy to take the kicked atoms far away with every atom frozen, theirs and the slab's, as single points on the r²SCAN structure. The slab and the free atoms are each neutral, and each the lowest that a few starting spins led to. The other methods start from r²SCAN's electronic states, and only rVV10 has long-range dispersion. Nothing relaxes, so it's more than a desorption energy.", "eV": {"r²SCAN": 7.18, "r²SCAN+rVV10": 7.31, "PBEsol": 7.95, "RPBE": 6.89}, "the_methods": "agree that it costs energy", "spread_eV": 1.06, "spread_%_of_r²SCAN's": 14.8, "moments_in_r²SCAN_μB": {"free N": 3, "the slab that is left": 0.02}}, "trials_in_r²SCAN": [{"kick_eV": 7.517, "outcome": "the N turned back", "after_fs": 140, "steps_calculated": 63, "highest_rise_Å": 2.98, "gained_by_changes_of_spin_state_eV": 0.01, "drift_of_the_total_energy_%_of_the_kick": 0.1}, {"kick_eV": 7.93, "outcome": "N leaves", "after_fs": 72, "steps_calculated": 40, "highest_rise_Å": 3.36, "kinetic_energy_along_the_normal_eV": 0.39, "binding_that_remains_eV": 0.16, "spare_eV": 0.22, "gained_by_changes_of_spin_state_eV": 0.01, "drift_of_the_total_energy_%_of_the_kick": 0.1}, {"kick_eV": 10.35, "outcome": "N leaves", "after_fs": 41, "steps_calculated": 38, "highest_rise_Å": 3.39, "kinetic_energy_along_the_normal_eV": 3.01, "binding_that_remains_eV": 0.16, "spare_eV": 2.84, "gained_by_changes_of_spin_state_eV": 0.01, "drift_of_the_total_energy_%_of_the_kick": 0.2}], "the_slowest_flight_that_left": {"about": "In r²SCAN, after the kick of 7.93 eV. The rise, the kinetic energy and the pull are along the normal, for the centre of mass of the kicked atoms with any ligands that hung on them, less any that have broken away. Their moment is that within the PAW spheres, which hold only part of it.", "columns": ["fs", "rise_Å", "kinetic_energy_eV", "the_cell's_potential_energy_eV", "pull_back_eV_per_Å", "moment_μB"], "rows": [[5.23, 0.54, 7.18, 0.75, 2.68, 0.0], [10.97, 1.07, 5.25, 2.63, 4.43, 0.0], [16.76, 1.51, 3.21, 4.56, 4.73, 0.0], [26.43, 2.03, 1.41, 6.22, 2.27, 1.32], [40.92, 2.55, 0.68, 7.04, 0.72, 1.64], [57.76, 3.02, 0.47, 7.3, 0.29, 1.77]], "hardest_pull_eV_per_Å": 4.78, "at_a_rise_of_Å": 1.42, "as_N_comes_clear": {"angle_from_the_normal_deg": 0, "kinetic_energy_of_its_sideways_motion_eV": 0.0, "kinetic_energy_of_the_slab_eV": 0.09, "largest_move_of_an_atom_of_the_slab_Å": 0.16}}, "least_energy_of_a_particle_that_could_give_the_kick": {"about": "By the kinematics of one elastic head-on collision, from the r²SCAN threshold. They hold only for one direct hit from behind the atom, as by an electron that has crossed a thin foil, and aren't thresholds for a plasma's ions.", "an_ion_eV": {"He": 11.2, "Ne": 7.98, "Ar": 10.0, "Kr": 15.7, "Xe": 22.2}, "an_electron_keV": 47.1}, "tests_of_the_method": {"The frozen removal energy in r²SCAN on a shifted 4×4 mesh": {"eV": 7.05, "difference_eV": -0.13, "difference_%": -1.8}}, "structure": {"about": "In Å, with atoms counted from 0.", "cell": [[8.805, 0.0, 0.0], [0.0, 8.805, 0.0], [0.0, 0.0, 20.6]], "symbols": ["Nb", "Nb", "Nb", "Nb", "Nb", "Nb", "Nb", "Nb", "N", "N", "N", "N", "N", "N", "N", "N", "Nb", "Nb", "Nb", "Nb", "Nb", "Nb", "Nb", "Nb", "N", "N", "N", "N", "N", "N", "N", "N", "Nb", "Nb", "Nb", "Nb", "Nb", "Nb", "Nb", "Nb", "N", "N", "N", "N", "N", "N", "N", "N", "Nb", "Nb", "Nb", "Nb", "Nb", "Nb", "Nb", "Nb", "N", "N", "N", "N", "N", "N", "N", "N"], "positions": [[2.201, 4.403, 2.0], [4.403, 6.604, 2.0], [2.201, 0.0, 2.0], [4.403, 2.201, 2.0], [6.604, 4.403, 2.0], [0.0, 6.604, 2.0], [6.604, 0.0, 2.0], [0.0, 2.201, 2.0], [4.403, 4.403, 2.0], [6.604, 6.604, 2.0], [4.403, 0.0, 2.0], [6.604, 2.201, 2.0], [0.0, 4.403, 2.0], [2.201, 6.604, 2.0], [0.0, 0.0, 2.0], [2.201, 2.201, 2.0], [4.403, 4.403, 4.201], [6.604, 6.604, 4.201], [4.403, 0.0, 4.201], [6.604, 2.201, 4.201], [0.0, 4.403, 4.201], [2.201, 6.604, 4.201], [0.0, 0.0, 4.201], [2.201, 2.201, 4.201], [6.604, 4.403, 4.201], [0.0, 6.604, 4.201], [6.604, 0.0, 4.201], [0.0, 2.201, 4.201], [2.201, 4.403, 4.201], [4.403, 6.604, 4.201], [2.201, 0.0, 4.201], [4.403, 2.201, 4.201], [6.603, 4.402, 6.606], [0.0, 6.603, 6.606], [6.603, 0.0, 6.606], [0.0, 2.201, 6.606], [2.201, 4.402, 6.606], [4.402, 6.604, 6.606], [2.201, 0.0, 6.606], [4.402, 2.201, 6.606], [-0.001, 4.402, 6.442], [2.201, 6.603, 6.442], [-0.001, -0.001, 6.442], [2.201, 2.201, 6.442], [4.402, 4.402, 6.442], [6.603, 6.603, 6.442], [4.402, -0.001, 6.442], [6.603, 2.201, 6.442], [0.001, 4.403, 8.561], [2.202, 6.604, 8.561], [0.001, 0.001, 8.561], [2.202, 2.202, 8.561], [4.403, 4.403, 8.561], [6.604, 6.604, 8.561], [4.403, 0.001, 8.561], [6.605, 2.202, 8.561], [2.202, 4.403, 8.911], [4.403, 6.604, 8.911], [2.202, 0.0, 8.911], [4.403, 2.202, 8.911], [6.604, 4.403, 8.911], [0.0, 6.604, 8.911], [6.604, 0.0, 8.911], [0.0, 2.202, 8.911]], "held_atoms": [0, 1, 2, 3, 4, 5, 6, 7, 8, 9, 10, 11, 12, 13, 14, 15, 16, 17, 18, 19, 20, 21, 22, 23, 24, 25, 26, 27, 28, 29, 30, 31], "kicked_atoms": [56], "direction_of_the_kick": [0, 0, 1], "moves_of_over_0.2_Å_by_the_end_of_the_trial_at_7.93_eV": {"N 56": [0.0, 0.0, 3.36]}}, "run_times": ["r²SCAN relaxation in VASP (64 atoms): 1,365 s on 32 vCPUs (AMD EPYC).", "single point in VASP (r²SCAN), 6 runs (63 to 64 atoms): 197 to 997 s each on 32 vCPUs (AMD EPYC, Intel Xeon).", "single points of a free atom or molecule in VASP, in several spin states (r²SCAN) (1 atoms): 18 s on 16 vCPUs (AMD EPYC).", "a leg of a r²SCAN trajectory in VASP, 6 runs (64 atoms): 2,375 to 4,722 s each on 32 vCPUs (AMD EPYC, Intel Xeon).", "single points in VASP (r²SCAN, r²SCAN+rVV10, PBEsol, RPBE), 2 runs (63 to 64 atoms): 289 to 352 s each on 32 vCPUs (AMD EPYC).", "single points of a free atom or molecule in VASP, in several spin states (r²SCAN, r²SCAN+rVV10, PBEsol, RPBE) (1 atoms): 28 s on 16 vCPUs (AMD EPYC).", "r²SCAN single point in VASP, with Bader's charges by critic2 (64 atoms): 234 s on 32 vCPUs (AMD EPYC)."]}